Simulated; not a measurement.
{"formula": "NbNiTe5", "space_group": "Cmcm", "property": "one free layer's structure and bands, and the energy to peel it off the crystal", "method": {"name": "r²SCAN+rVV10", "program": "dft", "known_error": "In our tests its exfoliation energies lay within the wide scatter of measurements for three crystals and 35% under the one measurement for a fourth, and of gapless layers only graphene has been compared, whose work function it put 0.3 eV too low."}, "notes": ["The layer's values leave out spin–orbit coupling.", "The shortest contact between the crystal's layers is Te–Te.", "The layer was relaxed with about 14 Å of vacuum between its images, keeping its symmetry, and wasn't tested for distortions or unstable vibrations. Its cell is converged to about 0.3% by its stress, with any steps made between relaxations in fixed cells.", "The space group and the ground state are the bulk crystal's, as are the sizes of the errors in the later notes, though their warnings about the method hold for the layer too."], "structure": {"free_layer": {"layer_group_in_its_standard_setting": "pmma", "cell": {"a": 3.693, "b": 14.971, "gamma": 90.0}, "columns": ["element", "x", "y", "height_Å"], "atoms": [["Ni", 0.0, 0.0, 0.0], ["Ni", 0.0, 0.5, 0.0], ["Nb", 0.5, 0.25, -0.06], ["Nb", 0.5, 0.75, 0.06], ["Te", 0.0, 0.25, -2.224], ["Te", 0.0, 0.6431, -1.418], ["Te", 0.0, 0.8569, -1.418], ["Te", 0.5, 0.0756, -1.384], ["Te", 0.5, 0.4244, -1.384], ["Te", 0.5, 0.5756, 1.384], ["Te", 0.5, 0.9244, 1.384], ["Te", 0.0, 0.1431, 1.418], ["Te", 0.0, 0.3569, 1.418], ["Te", 0.0, 0.75, 2.224]], "relaxed_in": "r²SCAN+rVV10"}, "bulk_crystal": {"cell": {"a": 3.683, "b": 13.386, "c": 15.109}, "sites": [["Ni", "4a", 0, 0, 0], ["Nb", "4c", 0, 0.4891, 0.25], ["Te", "4c", 0, 0.8293, 0.25], ["Te", "8f", 0, 0.1006, 0.1441], ["Te", "8f", 0, 0.3957, 0.0743]], "relaxed_in": "r²SCAN+rVV10", "starting_structure": "a calculated one from the Materials Project"}}, "values": {"exfoliation_energy_meV_per_Å2": 23.3, "exfoliation_energy_meV_per_atom": 93, "layer_band_gap_eV": 0.0, "layer_states_at_fermi_level_per_eV_per_atom": 0.26, "layer_work_function_eV": 4.92, "layer_magnetic_order": "none", "layer_thickness_between_outermost_nuclei_Å": 4.45, "layer_strain_when_freed_percent": {"least": -0.9, "greatest": 0.3}, "layer_spacing_in_the_crystal_Å": 6.69, "shortest_contact_between_layers_Å": 3.91}, "ground_state": {"method": "r²SCAN+rVV10", "program": "dft", "energy_above_hull_meV_per_atom": 0, "magnetic_order": "none"}, "run_times": {"this_property": ["r²SCAN+rVV10 single point, 10 runs (14 atoms): from 18 s (60 k-points, cell with vacuum) to 71 s (600 k-points) on 16 vCPUs (AMD EPYC), summing to 7.8 min.", "r²SCAN+rVV10 relaxation in a fixed cell, 4 runs (14 atoms, 60 k-points, cell with vacuum): from 29 s (4 steps) to 57 s (6 steps) on 16 vCPUs (AMD EPYC), summing to 2.6 min.", "r²SCAN+rVV10 single point with band energies (14 atoms, 60 k-points, bands at 74 k-points, cell with vacuum): 49 s on 16 vCPUs (AMD EPYC).", "Together these used 3.0 vCPU-hours."]}}